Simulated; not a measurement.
{"material": "NbB on GaN(10-10)", "family": "contacts to nitride semiconductors", "design": {"semiconductor": "GaN", "face": "(10-10)", "contact": "NbB"}, "name": "NbB on GaN(10-10)", "semiconductor": "GaN", "semiconductor_face": "(10-10)", "contact": "NbB", "contact_structure": "relaxed from COD 1511254", "contact_space_group": "Cmcm", "spin": "none, so any magnetic order is left out", "terminating_element": null, "segregated_element": null, "method": "Periodic cells of alternating semiconductor and contact, each with two interfaces and its own orientation of the contact, which takes the strain. The learned potential PET-MAD chose each cell's endings and arrangement. Our DFT code then relaxed all but the semiconductor's middle in r²SCAN (PAW, 480 eV). A barrier joins r²SCAN's Fermi level to the bulk's HSE06 band edges through the electrostatic potential in that middle, with spin–orbit coupling in the valence edge. It and the interface energy are means of the cell's two interfaces. The interface energy is against the bulk semiconductor and the strained contact, whose strain energy is the learned potential's, at the chemical potentials given, which are in the middle of any range that is left free, and against the pure element for any added atoms. That with no reservoir has each cell at the potentials that favour it least, of those that the two crystals allow. A relaxation has settled once its forces are under 0.12 eV/Å and the next step promises under 0.03 eV, or once they are under 0.35 eV/Å and two steps have gained under 0.03 eV.", "check_against_measurements": {"summary": "This method failed its comparison with measurements on such contacts. Against published electron barriers of 13 contacts on GaN and AlN, it was 1.16 eV off (root mean square), though studies of n-type and p-type layers differ by more than that among themselves. Within one study, the difference between two contacts was 1.00 eV off, which is worse than the 0.42 eV of predicting none. AlGaN₂, BN, most compounds and interface energies are unchecked. That comparison came before the search was made to favour stoichiometric faces, and a rerun of most of its cases was still worse than predicting none. The calculated gaps of GaN and AlN are 3.15 and 5.61 eV, against a measured 3.43 (Liu et al., MRS Proceedings) and 6.02 (Physical Review B 82, 075208, 2010). So these values are this method's, and aren't known to be a real contact's.", "properties": {}}, "notes": ["every interface is clean and at 0 K; the search lets the outer 3 to 4 Å of each crystal mix, which for a reactive metal can take up most or all of the contact, as that may be only 11 Å thick", "the search is short and can miss the lowest arrangement, and the barriers have no image lowering or band bending", "the k-mesh is shifted to leave out the zone's centre, so states at a band's very edge aren't sampled; a negative barrier means that the Fermi level lies in the band, and its size is rough", "VASP supplied the band edges' small steps from the k-mesh to the true extrema, and the spin–orbit shift", "in choosing the cells, any more or less N than a stoichiometric face has was priced at whichever end of the semiconductor's range of chemical potentials favours it least"], "caution": "Some of these results are doubtful; see the notes after them.", "electron_barrier_eV": 0.85, "hole_barrier_eV": 2.3, "hse06_band_gap_eV": 3.15, "interface_energy_J_per_m2": 1.93, "interface_energy_with_no_reservoir_J_per_m2": 2.39, "values_are": "means over the cells", "cells_without_a_result": 0, "barrier_standard_error_eV": 0.26, "barrier_standard_error_is": "from the difference between a cell's two interfaces", "chemical_potentials_against_the_elements_eV": {"Ga": -0.65, "N": -0.65, "Nb": -0.85, "B": -0.85}, "cells": [{"contact_face": "(010)", "contact_strains_percent": [5.0, 0.7], "area_angstrom2": 66.2, "formula": "B37Ga64N64Nb36", "electron_barrier_eV": 0.65, "hole_barrier_eV": 2.51, "interface_energy_J_per_m2": 2.06, "rough_electron_barriers_at_the_semiconductors_upper_and_lower_faces_from_the_field_in_its_middle_eV": [0.12, 1.17], "k_mesh": [4, 4, 1], "largest_force_eV_per_angstrom": 0.105, "relaxation_settled": true, "thickest_mixed_layer_angstrom": 0.0, "contact_atoms": 73, "contact_atoms_over_3.6_angstrom_from_the_semiconductors": 44, "structure_from_the_learned_potential": {"lattice_angstrom": [[6.377, 0.0, 0.0], [0.0, 10.388, 0.0], [-0.371, 2.598, 35.477]], "species": ["Nb", "Nb", "Nb", "Nb", "Nb", "Nb", "B", "B", "B", "B", "B", "B", "B", "B", "B", "B", "B", "B", "Nb", "Nb", "Nb", "Nb", "Nb", "Nb", "B", "N", "N", "Ga", "Ga", "Ga", "N", "N", "Ga", "Ga", "Ga", "N", "N", "N", "N", "Ga", "Ga", "N", "N", "Ga", "Ga", "Ga", "Ga", "N", "N", "Ga", "Ga", "N", "N", "N", "N", "Ga", "Ga", "N", "N", "N", "N", "Ga", "Ga", "Ga", "Ga", "Ga", "N", "Ga", "N", "Ga", "N", "Ga", "N", "Ga", "N", "Ga", "N", "Ga", "N", "Ga", "N", "Ga", "N", "Ga", "N", "Ga", "N", "Ga", "N", "Ga", "N", "Ga", "N", "Ga", "N", "Ga", "N", "Ga", "N", "Ga", "N", "Ga", "N", "Ga", "N", "Ga", "N", "Ga", "N", "Ga", "N", "Ga", "N", "Ga", "N", "Ga", "N", "Ga", "N", "Ga", "N", "Ga", "N", "Ga", "N", "Ga", "N", "Ga", "N", "N", "N", "Ga", "Ga", "Ga", "Ga", "N", "N", "Ga", "Ga", "N", "N", "N", "N", "Ga", "Ga", "N", "N", "Ga", "Ga", "Ga", "Ga", "N", "N", "Nb", "Nb", "Nb", "Nb", "Nb", "Nb", "B", "B", "B", "B", "B", "B", "B", "B", "B", "B", "B", "B", "Nb", "Nb", "Nb", "Nb", "Nb", "Nb", "Nb", "Nb", "Nb", "Nb", "Nb", "Nb", "B", "B", "B", "B", "B", "B", "B", "B", "B", "B", "B", "B", "Nb", "Nb", "Nb", "Nb", "Nb", "Nb"], "cartesian_positions_angstrom": [[1.976, 8.916, -16.129], [5.158, 8.917, -16.126], [1.976, 2.054, -16.107], [5.158, 2.051, -16.106], [1.954, 5.479, -16.082], [5.138, 5.48, -16.072], [0.393, 0.283, -15.448], [3.587, 0.286, -15.438], [0.363, 7.196, -15.359], [3.55, 7.21, -15.34], [0.363, 3.765, -15.324], [3.548, 3.754, -15.308], [2.003, 0.281, -14.532], [5.202, 0.277, -14.499], [1.952, 7.235, -14.443], [5.142, 7.248, -14.442], [5.142, 3.728, -14.419], [1.951, 3.746, -14.413], [0.397, 9.044, -13.643], [0.401, 1.874, -13.607], [3.58, 9.085, -13.6], [3.587, 1.83, -13.562], [0.334, 5.518, -13.437], [3.502, 5.52, -13.434], [5.32, 0.252, -12.616], [0.325, 0.22, -12.09], [3.997, 0.246, -12.01], [5.072, 3.404, -11.992], [1.903, 3.302, -11.979], [1.878, 7.61, -11.951], [1.88, 5.567, -11.926], [5.068, 5.548, -11.917], [5.039, 7.576, -11.928], [1.341, 10.332, -10.3], [4.579, 10.326, -10.162], [1.647, 8.383, -10.139], [4.846, 8.356, -10.113], [4.825, 3.283, -10.051], [1.634, 3.286, -10.048], [1.66, 5.223, -10.002], [4.848, 5.227, -9.976], [2.982, 0.61, -9.278], [6.217, 0.615, -9.247], [3.204, 2.558, -9.214], [0.018, 2.566, -9.207], [3.233, 7.805, -9.167], [0.057, 7.798, -9.161], [3.248, 5.863, -9.137], [0.073, 5.858, -9.135], [3.116, 10.395, -7.392], [6.327, 10.394, -7.379], [3.2, 3.218, -7.366], [0.011, 3.221, -7.361], [3.198, 8.442, -7.348], [0.015, 8.44, -7.344], [3.214, 5.174, -7.31], [0.03, 5.175, -7.306], [4.731, 0.633, -6.467], [1.546, 0.639, -6.45], [4.806, 5.833, -6.424], [1.62, 5.833, -6.419], [4.787, 2.587, -6.438], [1.6, 2.591, -6.435], [4.793, 7.795, -6.429], [1.607, 7.793, -6.423], [4.776, 0.003, -4.608], [4.784, 8.434, -4.6], [4.786, 5.19, -4.585], [4.784, 3.234, -4.604], [1.589, 0.003, -4.601], [1.596, 8.434, -4.596], [1.598, 5.19, -4.582], [1.596, 3.236, -4.601], [3.188, 7.792, -3.682], [3.188, 5.836, -3.682], [3.188, 2.599, -3.682], [3.188, 0.642, -3.682], [6.377, 7.792, -3.682], [6.377, 5.836, -3.682], [6.377, 2.599, -3.682], [6.377, 0.642, -3.682], [6.377, 0.002, -1.841], [6.377, 8.433, -1.841], [6.377, 5.196, -1.841], [6.377, 3.239, -1.841], [3.188, 0.002, -1.841], [3.188, 8.433, -1.841], [3.188, 5.196, -1.841], [3.188, 3.239, -1.841], [4.783, 7.792, -0.92], [4.783, 5.836, -0.92], [4.783, 2.599, -0.92], [4.783, 0.642, -0.92], [1.594, 7.792, -0.92], [1.594, 5.836, -0.92], [1.594, 2.599, -0.92], [1.594, 0.642, -0.92], [1.594, 0.002, 0.92], [1.594, 8.433, 0.92], [1.594, 5.196, 0.92], [1.594, 3.239, 0.92], [4.783, 0.002, 0.92], [4.783, 8.433, 0.92], [4.783, 5.196, 0.92], [4.783, 3.239, 0.92], [6.377, 7.792, 1.841], [6.377, 5.836, 1.841], [6.377, 2.599, 1.841], [6.377, 0.642, 1.841], [3.188, 7.792, 1.841], [3.188, 5.836, 1.841], [3.188, 2.599, 1.841], [3.188, 0.642, 1.841], [3.188, 0.002, 3.682], [3.188, 8.433, 3.682], [3.188, 5.196, 3.682], [3.188, 3.239, 3.682], [6.377, 0.002, 3.682], [6.377, 8.433, 3.682], [6.377, 5.196, 3.682], [6.377, 3.239, 3.682], [1.594, 7.769, 4.542], [1.594, 5.805, 4.608], [1.594, 2.609, 4.611], [1.594, 0.67, 4.599], [4.783, 7.769, 4.542], [4.782, 5.805, 4.608], [4.783, 2.609, 4.611], [4.782, 0.67, 4.599], [4.783, 8.48, 6.351], [1.594, 8.48, 6.351], [4.783, 10.406, 6.406], [1.594, 10.406, 6.406], [1.595, 5.192, 6.458], [4.783, 5.192, 6.458], [1.594, 3.222, 6.637], [4.783, 3.222, 6.638], [3.189, 7.832, 7.178], [6.377, 7.832, 7.178], [3.189, 5.894, 7.249], [6.377, 5.894, 7.249], [3.188, 0.596, 7.369], [6.376, 0.596, 7.369], [3.188, 2.518, 7.472], [6.377, 2.518, 7.473], [3.189, 8.154, 9.083], [6.378, 8.154, 9.083], [3.195, 10.143, 9.172], [0.007, 10.143, 9.172], [3.198, 5.991, 9.192], [0.009, 5.991, 9.192], [0.004, 2.832, 10.03], [3.192, 2.832, 10.03], [1.595, 8.109, 10.597], [4.783, 8.109, 10.597], [4.785, 4.456, 10.718], [1.597, 4.456, 10.718], [4.785, 1.277, 10.755], [1.596, 1.277, 10.755], [3.188, 6.351, 11.539], [6.376, 6.351, 11.539], [6.377, 9.823, 11.564], [3.188, 9.823, 11.564], [6.377, 2.871, 11.61], [3.189, 2.871, 11.61], [1.594, 6.344, 12.415], [4.782, 6.344, 12.415], [1.594, 9.818, 12.449], [4.783, 9.818, 12.449], [4.784, 2.88, 12.572], [1.595, 2.88, 12.571], [6.378, 4.645, 13.196], [3.19, 4.645, 13.196], [6.377, 8.078, 13.203], [3.189, 8.078, 13.202], [6.379, 1.128, 13.224], [3.191, 1.128, 13.224], [4.785, 2.892, 15.051], [4.783, 9.799, 15.048], [4.783, 6.36, 15.039], [1.596, 2.892, 15.05], [1.595, 9.799, 15.049], [1.595, 6.36, 15.039], [3.19, 1.147, 15.782], [3.189, 8.075, 15.782], [3.19, 4.63, 15.778], [6.378, 1.148, 15.782], [6.376, 8.075, 15.782], [6.378, 4.629, 15.778], [4.785, 1.149, 16.793], [4.782, 8.076, 16.808], [4.785, 4.63, 16.795], [1.596, 1.149, 16.792], [1.594, 8.076, 16.806], [1.596, 4.629, 16.794], [3.189, 9.797, 17.537], [3.189, 6.359, 17.544], [3.195, 2.89, 17.518], [6.377, 9.798, 17.537], [6.377, 6.358, 17.544], [6.383, 2.891, 17.52]]}, "structure_relaxed_in_r2scan": {"lattice_angstrom": [[6.377, 0.0, 0.0], [0.0, 10.388, 0.0], [-0.394, 2.584, 35.468]], "species": ["Nb", "Nb", "Nb", "Nb", "Nb", "Nb", "B", "B", "B", "B", "B", "B", "B", "B", "B", "B", "B", "B", "Nb", "Nb", "Nb", "Nb", "Nb", "Nb", "B", "N", "N", "Ga", "Ga", "Ga", "N", "N", "Ga", "Ga", "Ga", "N", "N", "N", "N", "Ga", "Ga", "N", "N", "Ga", "Ga", "Ga", "Ga", "N", "N", "Ga", "Ga", "N", "N", "N", "N", "Ga", "Ga", "N", "N", "N", "N", "Ga", "Ga", "Ga", "Ga", "Ga", "N", "Ga", "N", "Ga", "N", "Ga", "N", "Ga", "N", "Ga", "N", "Ga", "N", "Ga", "N", "Ga", "N", "Ga", "N", "Ga", "N", "Ga", "N", "Ga", "N", "Ga", "N", "Ga", "N", "Ga", "N", "Ga", "N", "Ga", "N", "Ga", "N", "Ga", "N", "Ga", "N", "Ga", "N", "Ga", "N", "Ga", "N", "Ga", "N", "Ga", "N", "Ga", "N", "Ga", "N", "Ga", "N", "Ga", "N", "Ga", "N", "Ga", "N", "N", "N", "Ga", "Ga", "Ga", "Ga", "N", "N", "Ga", "Ga", "N", "N", "N", "N", "Ga", "Ga", "N", "N", "Ga", "Ga", "Ga", "Ga", "N", "N", "Nb", "Nb", "Nb", "Nb", "Nb", "Nb", "B", "B", "B", "B", "B", "B", "B", "B", "B", "B", "B", "B", "Nb", "Nb", "Nb", "Nb", "Nb", "Nb", "Nb", "Nb", "Nb", "Nb", "Nb", "Nb", "B", "B", "B", "B", "B", "B", "B", "B", "B", "B", "B", "B", "Nb", "Nb", "Nb", "Nb", "Nb", "Nb"], "cartesian_positions_angstrom": [[1.997, 8.938, -16.151], [5.18, 8.918, -16.145], [1.996, 2.035, -16.136], [5.18, 2.052, -16.13], [1.972, 5.48, -16.103], [5.161, 5.481, -16.099], [0.408, 0.286, -15.442], [3.6, 0.29, -15.425], [0.386, 7.206, -15.375], [3.57, 7.217, -15.358], [0.386, 3.763, -15.347], [3.569, 3.753, -15.333], [2.012, 0.287, -14.528], [5.213, 0.286, -14.484], [1.976, 7.226, -14.473], [5.163, 7.228, -14.469], [5.163, 3.748, -14.447], [1.974, 3.754, -14.446], [0.404, 9.051, -13.668], [0.408, 1.883, -13.641], [3.6, 9.083, -13.622], [3.6, 1.855, -13.59], [0.359, 5.526, -13.437], [3.528, 5.516, -13.44], [5.327, 0.267, -12.597], [0.328, 0.221, -12.081], [3.998, 0.256, -12.017], [5.087, 3.4, -11.993], [1.902, 3.264, -11.961], [1.885, 7.646, -11.939], [1.892, 5.579, -11.933], [5.072, 5.552, -11.922], [5.047, 7.594, -11.927], [1.323, 10.34, -10.31], [4.564, 10.329, -10.172], [1.632, 8.397, -10.115], [4.834, 8.37, -10.1], [4.82, 3.292, -10.046], [1.626, 3.296, -10.032], [1.659, 5.228, -10.01], [4.846, 5.228, -9.977], [2.98, 0.62, -9.267], [6.204, 0.623, -9.236], [3.204, 2.564, -9.219], [0.014, 2.57, -9.208], [3.221, 7.817, -9.17], [0.045, 7.812, -9.161], [3.246, 5.873, -9.139], [0.07, 5.869, -9.138], [3.114, 10.4, -7.399], [6.324, 10.398, -7.384], [3.199, 3.225, -7.358], [0.009, 3.227, -7.351], [3.196, 8.446, -7.337], [0.011, 8.445, -7.33], [3.212, 5.179, -7.32], [0.028, 5.18, -7.318], [4.728, 0.638, -6.46], [1.544, 0.643, -6.445], [4.805, 5.838, -6.423], [1.618, 5.837, -6.418], [4.785, 2.59, -6.44], [1.599, 2.593, -6.44], [4.79, 7.8, -6.43], [1.604, 7.797, -6.426], [4.775, 0.004, -4.614], [4.784, 8.435, -4.591], [4.785, 5.191, -4.592], [4.784, 3.237, -4.595], [1.588, 0.003, -4.607], [1.596, 8.435, -4.589], [1.597, 5.191, -4.589], [1.596, 3.238, -4.594], [3.188, 7.792, -3.682], [3.188, 5.836, -3.682], [3.188, 2.599, -3.682], [3.188, 0.642, -3.682], [6.377, 7.792, -3.682], [6.377, 5.836, -3.682], [6.377, 2.599, -3.682], [6.377, 0.642, -3.682], [6.377, 0.002, -1.841], [6.377, 8.433, -1.841], [6.377, 5.196, -1.841], [6.377, 3.239, -1.841], [3.188, 0.002, -1.841], [3.188, 8.433, -1.841], [3.188, 5.196, -1.841], [3.188, 3.239, -1.841], [4.783, 7.792, -0.92], [4.783, 5.836, -0.92], [4.783, 2.599, -0.92], [4.783, 0.642, -0.92], [1.594, 7.792, -0.92], [1.594, 5.836, -0.92], [1.594, 2.599, -0.92], [1.594, 0.642, -0.92], [1.594, 0.002, 0.92], [1.594, 8.433, 0.92], [1.594, 5.196, 0.92], [1.594, 3.239, 0.92], [4.783, 0.002, 0.92], [4.783, 8.433, 0.92], [4.783, 5.196, 0.92], [4.783, 3.239, 0.92], [6.377, 7.792, 1.841], [6.377, 5.836, 1.841], [6.377, 2.599, 1.841], [6.377, 0.642, 1.841], [3.188, 7.792, 1.841], [3.188, 5.836, 1.841], [3.188, 2.599, 1.841], [3.188, 0.642, 1.841], [3.188, 0.002, 3.682], [3.188, 8.433, 3.682], [3.188, 5.196, 3.682], [3.188, 3.239, 3.682], [6.377, 0.002, 3.682], [6.377, 8.433, 3.682], [6.377, 5.196, 3.682], [6.377, 3.239, 3.682], [1.594, 7.77, 4.547], [1.594, 5.81, 4.593], [1.594, 2.611, 4.639], [1.594, 0.672, 4.584], [4.783, 7.77, 4.547], [4.783, 5.81, 4.592], [4.783, 2.611, 4.639], [4.783, 0.672, 4.584], [4.783, 8.5, 6.339], [1.594, 8.5, 6.339], [4.783, 10.433, 6.406], [1.594, 10.433, 6.407], [1.594, 5.181, 6.453], [4.783, 5.181, 6.453], [1.594, 3.217, 6.637], [4.783, 3.217, 6.638], [3.189, 7.834, 7.152], [6.377, 7.834, 7.152], [3.189, 5.907, 7.206], [6.377, 5.907, 7.207], [3.189, 0.611, 7.35], [6.377, 0.611, 7.351], [3.189, 2.535, 7.559], [6.377, 2.536, 7.562], [3.189, 8.13, 9.059], [6.378, 8.13, 9.058], [3.191, 10.121, 9.141], [-0.0, 10.12, 9.141], [3.191, 6.009, 9.159], [-0.0, 6.011, 9.16], [-0.001, 2.822, 9.955], [3.192, 2.822, 9.957], [1.595, 8.086, 10.589], [4.784, 8.085, 10.59], [4.783, 4.507, 10.721], [1.596, 4.511, 10.72], [4.784, 1.21, 10.758], [1.596, 1.207, 10.756], [3.19, 6.362, 11.534], [6.378, 6.363, 11.534], [6.378, 9.781, 11.557], [3.19, 9.781, 11.557], [6.378, 2.863, 11.52], [3.19, 2.863, 11.521], [1.596, 6.338, 12.408], [4.784, 6.339, 12.409], [1.596, 9.793, 12.433], [4.784, 9.792, 12.434], [4.784, 2.872, 12.534], [1.595, 2.872, 12.531], [6.378, 4.638, 13.175], [3.19, 4.639, 13.176], [6.379, 8.066, 13.193], [3.189, 8.066, 13.192], [6.379, 1.11, 13.192], [3.19, 1.108, 13.193], [4.785, 2.877, 15.014], [4.783, 9.794, 15.038], [4.783, 6.338, 15.031], [1.597, 2.877, 15.014], [1.595, 9.799, 15.034], [1.595, 6.332, 15.027], [3.191, 1.142, 15.758], [3.188, 8.065, 15.766], [3.191, 4.61, 15.756], [6.377, 1.142, 15.758], [6.379, 8.065, 15.766], [6.378, 4.608, 15.755], [4.785, 1.142, 16.771], [4.783, 8.066, 16.786], [4.785, 4.609, 16.774], [1.595, 1.141, 16.763], [1.594, 8.066, 16.784], [1.595, 4.609, 16.766], [3.188, 9.79, 17.504], [3.188, 6.344, 17.508], [3.196, 2.876, 17.489], [6.377, 9.791, 17.504], [6.377, 6.342, 17.507], [6.379, 2.877, 17.49]]}}, {"contact_face": "(021)", "contact_strains_percent": [-3.3, -3.8], "area_angstrom2": 66.2, "formula": "B40Ga64N64Nb48", "electron_barrier_eV": 1.06, "hole_barrier_eV": 2.09, "interface_energy_J_per_m2": 1.79, "k_mesh": [4, 4, 1], "largest_force_eV_per_angstrom": 0.068, "relaxation_settled": true, "thickest_mixed_layer_angstrom": 0.0, "contact_atoms": 88, "contact_atoms_over_3.6_angstrom_from_the_semiconductors": 60, "structure_from_the_learned_potential": {"lattice_angstrom": [[6.377, 0.0, 0.0], [0.0, 10.388, 0.0], [0.005, -3.765, 37.533]], "species": ["Nb", "Nb", "Nb", "Nb", "Nb", "Nb", "Nb", "Nb", "B", "B", "B", "B", "B", "B", "B", "B", "Nb", "Nb", "Nb", "Nb", "Nb", "Nb", "Nb", "Nb", "N", "N", "N", "N", "Ga", "Ga", "Ga", "Ga", "Ga", "Ga", "Ga", "Ga", "N", "N", "N", "N", "N", "N", "N", "N", "Ga", "Ga", "Ga", "Ga", "Ga", "Ga", "Ga", "Ga", "N", "N", "N", "N", "N", "N", "N", "N", "Ga", "Ga", "Ga", "Ga", "Ga", "N", "Ga", "N", "Ga", "N", "Ga", "N", "Ga", "N", "Ga", "N", "Ga", "N", "Ga", "N", "Ga", "N", "Ga", "N", "Ga", "N", "Ga", "N", "Ga", "N", "Ga", "N", "Ga", "N", "Ga", "N", "Ga", "N", "Ga", "N", "Ga", "N", "Ga", "N", "Ga", "N", "Ga", "N", "Ga", "N", "Ga", "N", "Ga", "N", "Ga", "N", "Ga", "N", "Ga", "N", "Ga", "N", "Ga", "N", "Ga", "N", "Ga", "N", "Ga", "Ga", "Ga", "Ga", "N", "N", "N", "N", "N", "N", "N", "N", "Ga", "Ga", "Ga", "Ga", "Ga", "Ga", "Ga", "Ga", "N", "N", "N", "N", "Nb", "Nb", "Nb", "Nb", "Nb", "Nb", "Nb", "Nb", "B", "B", "B", "B", "B", "B", "B", "B", "Nb", "Nb", "Nb", "Nb", "Nb", "Nb", "Nb", "Nb", "B", "B", "B", "B", "B", "B", "B", "B", "Nb", "Nb", "Nb", "Nb", "Nb", "Nb", "Nb", "Nb", "B", "B", "B", "B", "B", "B", "B", "B", "Nb", "Nb", "Nb", "Nb", "Nb", "Nb", "Nb", "Nb", "B", "B", "B", "B", "B", "B", "B", "B"], "cartesian_positions_angstrom": [[5.603, 7.314, -16.342], [2.414, 7.314, -16.342], [0.765, 2.121, -16.342], [3.954, 2.121, -16.342], [0.778, 9.624, -16.094], [3.967, 9.624, -16.094], [5.592, 4.43, -16.093], [2.403, 4.43, -16.093], [0.837, 5.932, -15.253], [4.026, 5.932, -15.253], [5.531, 0.738, -15.253], [2.343, 0.738, -15.253], [4.031, 7.641, -14.681], [0.843, 7.641, -14.681], [5.528, 2.446, -14.681], [2.34, 2.446, -14.681], [5.623, 9.109, -13.684], [2.435, 9.109, -13.684], [3.94, 3.915, -13.683], [0.752, 3.915, -13.683], [0.69, 1.058, -13.444], [3.878, 1.058, -13.444], [2.498, 6.251, -13.442], [5.686, 6.251, -13.442], [0.974, 5.75, -12.067], [4.162, 5.75, -12.067], [2.21, 0.557, -12.065], [5.398, 0.557, -12.065], [2.207, 2.688, -11.835], [5.395, 2.688, -11.835], [4.173, 7.885, -11.834], [0.984, 7.885, -11.834], [1.458, 5.192, -10.201], [4.646, 5.192, -10.201], [4.917, 10.386, -10.199], [1.728, 10.386, -10.199], [1.747, 3.241, -10.039], [4.935, 3.241, -10.039], [4.63, 8.435, -10.038], [1.441, 8.435, -10.038], [3.057, 5.825, -9.245], [6.246, 5.825, -9.245], [3.318, 0.632, -9.244], [0.129, 0.632, -9.244], [3.33, 2.578, -9.134], [0.142, 2.578, -9.134], [3.046, 7.772, -9.134], [6.235, 7.772, -9.134], [3.144, 5.187, -7.376], [3.232, 10.38, -7.375], [6.333, 5.187, -7.376], [0.043, 10.38, -7.375], [3.236, 3.233, -7.329], [0.048, 3.233, -7.329], [3.14, 8.427, -7.329], [6.328, 8.427, -7.329], [1.554, 5.829, -6.457], [4.821, 0.635, -6.457], [4.742, 5.829, -6.457], [1.633, 0.635, -6.457], [4.824, 2.591, -6.414], [1.636, 2.591, -6.414], [1.552, 7.785, -6.414], [4.741, 7.785, -6.414], [4.787, 0.001, -4.6], [4.776, 8.433, -4.595], [4.779, 5.195, -4.6], [4.789, 3.239, -4.595], [1.599, 0.001, -4.6], [1.587, 8.433, -4.595], [1.59, 5.195, -4.6], [1.6, 3.239, -4.595], [3.188, 7.792, -3.682], [3.188, 5.836, -3.682], [3.188, 2.599, -3.682], [3.188, 0.642, -3.682], [6.377, 7.792, -3.682], [6.377, 5.836, -3.682], [6.377, 2.599, -3.682], [6.377, 0.642, -3.682], [6.377, 0.002, -1.841], [6.377, 8.433, -1.841], [6.377, 5.196, -1.841], [6.377, 3.239, -1.841], [3.188, 0.002, -1.841], [3.188, 8.433, -1.841], [3.188, 5.196, -1.841], [3.188, 3.239, -1.841], [4.783, 7.792, -0.92], [4.783, 5.836, -0.92], [4.783, 2.599, -0.92], [4.783, 0.642, -0.92], [1.594, 7.792, -0.92], [1.594, 5.836, -0.92], [1.594, 2.599, -0.92], [1.594, 0.642, -0.92], [1.594, 0.002, 0.92], [1.594, 8.433, 0.92], [1.594, 5.196, 0.92], [1.594, 3.239, 0.92], [4.783, 0.002, 0.92], [4.783, 8.433, 0.92], [4.783, 5.196, 0.92], [4.783, 3.239, 0.92], [6.377, 7.792, 1.841], [6.377, 5.836, 1.841], [6.377, 2.599, 1.841], [6.377, 0.642, 1.841], [3.188, 7.792, 1.841], [3.188, 5.836, 1.841], [3.188, 2.599, 1.841], [3.188, 0.642, 1.841], [3.188, 0.002, 3.682], [3.188, 8.433, 3.682], [3.188, 5.196, 3.682], [3.188, 3.239, 3.682], [6.377, 0.002, 3.682], [6.377, 8.433, 3.682], [6.377, 5.196, 3.682], [6.377, 3.239, 3.682], [1.58, 7.8, 4.618], [1.612, 5.844, 4.58], [1.609, 2.606, 4.618], [1.576, 0.65, 4.58], [4.769, 7.8, 4.618], [4.8, 5.844, 4.58], [4.797, 2.606, 4.618], [4.765, 0.65, 4.58], [4.657, 10.389, 6.379], [1.469, 10.389, 6.379], [4.91, 5.195, 6.379], [1.722, 5.195, 6.38], [4.895, 3.246, 6.503], [1.706, 3.246, 6.503], [1.483, 8.44, 6.504], [4.672, 8.44, 6.504], [6.243, 0.664, 7.276], [3.055, 0.664, 7.276], [0.135, 5.857, 7.277], [3.323, 5.857, 7.277], [3.309, 2.618, 7.467], [0.12, 2.618, 7.467], [6.258, 7.811, 7.468], [3.07, 7.811, 7.468], [2.558, 10.464, 9.052], [5.746, 10.464, 9.052], [0.636, 5.27, 9.054], [3.824, 5.27, 9.054], [3.795, 3.231, 9.36], [0.607, 3.231, 9.36], [5.771, 8.426, 9.36], [2.582, 8.426, 9.36], [5.56, 6.699, 10.752], [2.372, 6.699, 10.752], [4.003, 1.504, 10.754], [0.815, 1.504, 10.754], [4.081, 9.033, 10.82], [0.893, 9.033, 10.82], [5.489, 3.839, 10.822], [2.3, 3.839, 10.822], [3.949, 5.323, 11.907], [0.76, 5.323, 11.907], [5.612, 0.128, 11.909], [2.424, 0.128, 11.909], [0.791, 7.04, 12.447], [3.98, 7.04, 12.447], [5.586, 1.846, 12.448], [2.398, 1.846, 12.448], [3.972, 3.336, 13.32], [0.784, 3.336, 13.32], [5.592, 8.53, 13.32], [2.404, 8.53, 13.32], [5.566, 5.64, 13.564], [2.378, 5.64, 13.564], [3.998, 0.446, 13.565], [0.81, 0.446, 13.565], [3.985, 7.15, 14.424], [0.796, 7.15, 14.424], [5.579, 1.956, 14.424], [2.39, 1.956, 14.424], [3.99, 8.84, 15.099], [0.802, 8.84, 15.099], [5.576, 3.646, 15.1], [2.388, 3.646, 15.1], [3.982, 5.143, 15.965], [0.794, 5.143, 15.965], [5.584, 10.337, 15.965], [2.395, 10.337, 15.965], [3.986, 2.25, 16.172], [0.798, 2.25, 16.172], [5.58, 7.444, 16.172], [2.392, 7.444, 16.172], [3.987, 8.941, 17.037], [0.799, 8.941, 17.037], [5.579, 3.748, 17.036], [2.39, 3.748, 17.036], [3.989, 0.252, 17.717], [0.801, 0.252, 17.717], [5.578, 5.446, 17.717], [2.39, 5.446, 17.717], [3.98, 6.944, 18.579], [0.792, 6.944, 18.579], [5.586, 1.75, 18.579], [2.398, 1.75, 18.579], [3.988, 4.05, 18.788], [0.8, 4.05, 18.788], [5.58, 9.244, 18.789], [2.391, 9.244, 18.789], [3.992, 0.352, 19.656], [0.804, 0.352, 19.656], [5.575, 5.546, 19.656], [2.387, 5.546, 19.656], [4.003, 2.045, 20.328], [0.814, 2.045, 20.328], [5.566, 7.239, 20.327], [2.378, 7.239, 20.327]]}, "structure_relaxed_in_r2scan": {"lattice_angstrom": [[6.377, 0.0, 0.0], [0.0, 10.388, 0.0], [0.001, -3.838, 37.523]], "species": ["Nb", "Nb", "Nb", "Nb", "Nb", "Nb", "Nb", "Nb", "B", "B", "B", "B", "B", "B", "B", "B", "Nb", "Nb", "Nb", "Nb", "Nb", "Nb", "Nb", "Nb", "N", "N", "N", "N", "Ga", "Ga", "Ga", "Ga", "Ga", "Ga", "Ga", "Ga", "N", "N", "N", "N", "N", "N", "N", "N", "Ga", "Ga", "Ga", "Ga", "Ga", "Ga", "Ga", "Ga", "N", "N", "N", "N", "N", "N", "N", "N", "Ga", "Ga", "Ga", "Ga", "Ga", "N", "Ga", "N", "Ga", "N", "Ga", "N", "Ga", "N", "Ga", "N", "Ga", "N", "Ga", "N", "Ga", "N", "Ga", "N", "Ga", "N", "Ga", "N", "Ga", "N", "Ga", "N", "Ga", "N", "Ga", "N", "Ga", "N", "Ga", "N", "Ga", "N", "Ga", "N", "Ga", "N", "Ga", "N", "Ga", "N", "Ga", "N", "Ga", "N", "Ga", "N", "Ga", "N", "Ga", "N", "Ga", "N", "Ga", "N", "Ga", "N", "Ga", "N", "Ga", "Ga", "Ga", "Ga", "N", "N", "N", "N", "N", "N", "N", "N", "Ga", "Ga", "Ga", "Ga", "Ga", "Ga", "Ga", "Ga", "N", "N", "N", "N", "Nb", "Nb", "Nb", "Nb", "Nb", "Nb", "Nb", "Nb", "B", "B", "B", "B", "B", "B", "B", "B", "Nb", "Nb", "Nb", "Nb", "Nb", "Nb", "Nb", "Nb", "B", "B", "B", "B", "B", "B", "B", "B", "Nb", "Nb", "Nb", "Nb", "Nb", "Nb", "Nb", "Nb", "B", "B", "B", "B", "B", "B", "B", "B", "Nb", "Nb", "Nb", "Nb", "Nb", "Nb", "Nb", "Nb", "B", "B", "B", "B", "B", "B", "B", "B"], "cartesian_positions_angstrom": [[5.605, 7.327, -16.324], [2.416, 7.327, -16.324], [0.771, 2.133, -16.324], [3.959, 2.133, -16.324], [0.781, 9.653, -16.079], [3.97, 9.653, -16.079], [5.594, 4.459, -16.079], [2.405, 4.459, -16.079], [0.839, 5.948, -15.219], [4.027, 5.948, -15.219], [5.536, 0.754, -15.219], [2.348, 0.754, -15.219], [4.027, 7.655, -14.664], [0.839, 7.655, -14.664], [5.537, 2.461, -14.665], [2.348, 2.461, -14.665], [5.605, 9.12, -13.681], [2.417, 9.12, -13.681], [3.959, 3.926, -13.681], [0.77, 3.926, -13.681], [0.701, 1.064, -13.458], [3.889, 1.064, -13.458], [2.486, 6.258, -13.458], [5.675, 6.258, -13.458], [0.965, 5.725, -12.056], [4.154, 5.725, -12.056], [2.222, 0.531, -12.056], [5.41, 0.531, -12.056], [2.213, 2.656, -11.833], [5.401, 2.656, -11.833], [4.163, 7.85, -11.833], [0.974, 7.85, -11.833], [1.458, 5.191, -10.2], [4.646, 5.191, -10.2], [4.919, 10.385, -10.2], [1.73, 10.385, -10.2], [1.748, 3.247, -10.046], [4.936, 3.247, -10.046], [4.628, 8.441, -10.045], [1.44, 8.441, -10.045], [3.06, 5.832, -9.235], [6.248, 5.832, -9.235], [3.316, 0.638, -9.235], [0.128, 0.638, -9.235], [3.33, 2.586, -9.144], [0.141, 2.586, -9.144], [3.046, 7.779, -9.144], [6.235, 7.779, -9.144], [3.146, 5.192, -7.38], [3.23, 10.386, -7.38], [6.334, 5.192, -7.38], [0.042, 10.386, -7.38], [3.238, 3.239, -7.328], [0.049, 3.239, -7.328], [3.139, 8.433, -7.328], [6.327, 8.433, -7.328], [1.555, 5.834, -6.453], [4.821, 0.64, -6.453], [4.744, 5.834, -6.453], [1.633, 0.64, -6.453], [4.825, 2.595, -6.42], [1.636, 2.595, -6.42], [1.552, 7.789, -6.42], [4.74, 7.789, -6.42], [4.787, 0.002, -4.604], [4.776, 8.434, -4.592], [4.778, 5.196, -4.604], [4.789, 3.24, -4.592], [1.599, 0.002, -4.604], [1.587, 8.434, -4.592], [1.59, 5.196, -4.604], [1.601, 3.24, -4.592], [3.188, 7.792, -3.682], [3.188, 5.836, -3.682], [3.188, 2.599, -3.682], [3.188, 0.642, -3.682], [6.377, 7.792, -3.682], [6.377, 5.836, -3.682], [6.377, 2.599, -3.682], [6.377, 0.642, -3.682], [6.377, 0.002, -1.841], [6.377, 8.433, -1.841], [6.377, 5.196, -1.841], [6.377, 3.239, -1.841], [3.188, 0.002, -1.841], [3.188, 8.433, -1.841], [3.188, 5.196, -1.841], [3.188, 3.239, -1.841], [4.783, 7.792, -0.92], [4.783, 5.836, -0.92], [4.783, 2.599, -0.92], [4.783, 0.642, -0.92], [1.594, 7.792, -0.92], [1.594, 5.836, -0.92], [1.594, 2.599, -0.92], [1.594, 0.642, -0.92], [1.594, 0.002, 0.92], [1.594, 8.433, 0.92], [1.594, 5.196, 0.92], [1.594, 3.239, 0.92], [4.783, 0.002, 0.92], [4.783, 8.433, 0.92], [4.783, 5.196, 0.92], [4.783, 3.239, 0.92], [6.377, 7.792, 1.841], [6.377, 5.836, 1.841], [6.377, 2.599, 1.841], [6.377, 0.642, 1.841], [3.188, 7.792, 1.841], [3.188, 5.836, 1.841], [3.188, 2.599, 1.841], [3.188, 0.642, 1.841], [3.188, 0.002, 3.682], [3.188, 8.433, 3.682], [3.188, 5.196, 3.682], [3.188, 3.239, 3.682], [6.377, 0.002, 3.682], [6.377, 8.433, 3.682], [6.377, 5.196, 3.682], [6.377, 3.239, 3.682], [1.58, 7.804, 4.625], [1.612, 5.851, 4.572], [1.608, 2.61, 4.625], [1.576, 0.657, 4.572], [4.769, 7.804, 4.625], [4.801, 5.851, 4.572], [4.796, 2.61, 4.625], [4.765, 0.657, 4.572], [4.658, 10.41, 6.389], [1.469, 10.41, 6.389], [4.908, 5.216, 6.389], [1.719, 5.216, 6.389], [4.892, 3.266, 6.488], [1.703, 3.266, 6.488], [1.485, 8.46, 6.488], [4.674, 8.46, 6.489], [6.242, 0.688, 7.277], [3.054, 0.688, 7.277], [0.135, 5.881, 7.277], [3.323, 5.881, 7.277], [3.31, 2.635, 7.461], [0.121, 2.635, 7.461], [6.256, 7.829, 7.461], [3.068, 7.829, 7.461], [2.55, 10.463, 9.059], [5.738, 10.463, 9.059], [0.639, 5.269, 9.06], [3.828, 5.269, 9.06], [3.803, 3.232, 9.34], [0.614, 3.232, 9.34], [5.763, 8.426, 9.34], [2.575, 8.426, 9.34], [5.559, 6.679, 10.753], [2.371, 6.679, 10.753], [4.007, 1.485, 10.753], [0.818, 1.485, 10.753], [4.066, 9.008, 10.811], [0.877, 9.008, 10.811], [5.5, 3.814, 10.811], [2.312, 3.814, 10.811], [3.955, 5.279, 11.895], [0.767, 5.279, 11.895], [5.61, 0.085, 11.895], [2.422, 0.085, 11.895], [0.786, 7.003, 12.407], [3.975, 7.003, 12.407], [5.591, 1.809, 12.407], [2.403, 1.809, 12.407], [3.979, 3.293, 13.308], [0.791, 3.293, 13.308], [5.586, 8.487, 13.308], [2.398, 8.487, 13.308], [5.565, 5.626, 13.548], [2.377, 5.626, 13.548], [4.001, 0.432, 13.548], [0.812, 0.432, 13.548], [3.985, 7.116, 14.443], [0.796, 7.116, 14.443], [5.581, 1.922, 14.443], [2.393, 1.922, 14.443], [3.988, 8.804, 15.062], [0.799, 8.804, 15.062], [5.578, 3.61, 15.062], [2.39, 3.61, 15.062], [3.982, 5.096, 15.955], [0.793, 5.096, 15.955], [5.584, 10.29, 15.956], [2.396, 10.29, 15.956], [3.988, 2.232, 16.169], [0.799, 2.232, 16.169], [5.578, 7.426, 16.169], [2.39, 7.426, 16.169], [3.987, 8.906, 17.057], [0.799, 8.906, 17.057], [5.579, 3.712, 17.057], [2.39, 3.712, 17.057], [3.988, 0.216, 17.688], [0.8, 0.216, 17.688], [5.578, 5.41, 17.688], [2.39, 5.41, 17.688], [3.98, 6.893, 18.58], [0.791, 6.893, 18.58], [5.586, 1.699, 18.58], [2.398, 1.699, 18.58], [3.986, 4.02, 18.797], [0.798, 4.02, 18.797], [5.58, 9.214, 18.797], [2.391, 9.214, 18.797], [3.992, 0.308, 19.681], [0.804, 0.308, 19.681], [5.574, 5.502, 19.681], [2.385, 5.502, 19.681], [3.999, 1.997, 20.304], [0.811, 1.997, 20.304], [5.567, 7.19, 20.304], [2.378, 7.19, 20.304]]}}], "notes_on_the_results": {"notes": ["at electron barriers under 0.29 eV the Fermi level is inside r²SCAN's own conduction band, whose electrons may hold the barrier up", "the search could add or remove atoms at the chemical potentials given, as if from a reservoir, and the interface energy includes what that gained; had the two crystals been their only source, with pure elements left over, the same cells would give 2.39 J/m², or less if those elements reacted in turn"]}, "run_times": ["structure search with the learned potential PET-MAD, 2 runs (201 to 216 atoms): 973 to 1,033 s each on 16 vCPUs (AMD EPYC).", "r²SCAN relaxation in our DFT code, 2 runs (201 to 216 atoms): 209 to 476 s each on 16 vCPUs (Intel Xeon).", "r²SCAN single point in our DFT code (201 atoms): 2,754 s on 16 vCPUs (Intel Xeon).", "r²SCAN single point in our DFT code (216 atoms): 317 s on 16 vCPUs (Intel Xeon)."]}